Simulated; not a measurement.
{"formula": "Ni4PtGa", "space_group": "Imma", "property": "orbital make-up of the electronic states", "method": {"name": "r²SCAN, with Löwdin's projections of the states", "program": "our DFT code", "known_error": "In our tests on 61 crystals, our DFT code and VASP agreed within 0.05 eV on a centre and 1 point on a share nine times in ten, but another choice of orbitals often changes a share by 10 to 60% of itself, and typically moves a centre by 0.1 eV, or by 0.3 for an early metal's d and 0.7 for a metal's p."}, "notes": ["Our DFT code projects the states on free atoms' orbitals, made orthogonal by Löwdin's method, and our own script averages over energy, so counts and shares are approximate.", "A shell's centre is the mean energy of the middle 80% of its filled states, over all its element's atoms, and its marks are the means around their 10% and 90% points. Its count includes its share of the bonds, so a formally empty shell has one too.", "Energies are from the Fermi level, and states are counted down to −12 eV, or −17 for Ga 4s and Ga 4p. A shell may have gaps between its marks, so its centre is a mean and needn't be a level. Weight in a distant band can pull a mark far out, and the centre too.", "Densities of states are of both spins, and are converged to about 5%, except beside narrow peaks and in dips. Those at the Fermi level are averaged over about 0.1 eV, so beside a steep edge they take in its tail.", "The rest of the states lies in shells that aren't named, such as most elements' outer s, or in no orbital, as between the atoms. Most metals' empty p shells aren't projected on, so their neighbours' counts and shares take in part of that weight.", "These states are calculated without spin–orbit coupling, which would split Pt 5d.", "The remaining notes are on the crystal's structure and ground state.", "r²SCAN can give a metal moments that are too large, or that the real one lacks, and can choose the wrong order."], "values": {"filled_shells": {"Ni 3d": {"electrons_per_atom": 8.8, "centre_eV": -2.0, "lower_mark_eV": -4.0, "upper_mark_eV": -0.6}, "Pt 5d": {"electrons_per_atom": 9.0, "centre_eV": -3.97, "lower_mark_eV": -5.9, "upper_mark_eV": -1.0}, "Ga 4s": {"electrons_per_atom": 1.2, "centre_eV": -7.51, "lower_mark_eV": -10.3, "upper_mark_eV": -3.6}, "Ga 4p": {"electrons_per_atom": 2.5, "centre_eV": -4.34, "lower_mark_eV": -8.2, "upper_mark_eV": -1.4}}, "states_at_the_fermi_level_per_eV_per_atom": 0.87, "mean_states_per_eV_per_atom_in_ranges_from_the_fermi_level": {"−1.5 to 0 eV": 1.73, "−0.3 to 0 eV": 0.91, "0 to 0.3 eV": 0.95, "0 to 1.5 eV": 0.53}, "shares_at_the_fermi_level_percent": {"Ni 3d": 78, "Pt 5d": 11, "Ga 4p": 4, "Ga 4s": 1, "the rest": 7}, "states_at_the_fermi_level_per_eV_per_atom_of_its_element": {"Ni 3d": 1.02, "Pt 5d": 0.58, "Ga 4s": 0.044, "Ga 4p": 0.19}}, "structure": {"cell": {"a": 4.184, "b": 15.613, "c": 4.388}, "sites": [["Ni", "8h", 0, 0.0837, 0.446], ["Ni", "8h", 0, 0.1618, 0.9318], ["Pt", "4e", 0, 0.25, 0.4451], ["Ga", "4a", 0, 0, 0]], "relaxed_in": "r²SCAN", "starting_structure": "a calculated one from the Alexandria database"}, "ground_state": {"method": "r²SCAN", "program": "our DFT code", "energy_above_hull_meV_per_atom": 115, "magnetic_order": "ferromagnetic"}, "notes_on_the_results": {"notes": ["Within 1.5 eV of the Fermi level the density of states, per eV and atom and averaged over about 0.1 eV, is highest (2.54) at −1.20 eV. Within 1.5 eV of the Fermi level it is lowest (0.33) at the upper end of that range."]}, "run_times": {"this_property": ["Our DFT code, r²SCAN single point with density of states (12 atoms, 9×9×9 k-mesh, 16×16×16 k-mesh for the density of states, spin-polarised): 2.7 min on 16 vCPUs (Intel Xeon)."]}}